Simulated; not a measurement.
{"reaction": "Si(SiH3)(NMe2)3 → Si(SiH3)(NMe2)2 + NMe2", "what": "Loss of NMe2 from tris(dimethylamino)(silyl)silane as a radical, in the gas", "ligands": {"SiH3": "silyl", "NMe2": "dimethylamido"}, "about": "Each species is calculated as one uncharged molecule in vacuum, in its lowest form found, whatever its form in a real solid, liquid or vapour. Molecules are chosen to fill series, and some have never been made.", "series": ["Loss of NMe2 from M(SiH3)(NMe2)3 as a radical, in the gas", "Loss of X from Si(SiH3)X3 as a radical, in the gas", "Loss of NMe2 from Si(NMe2)3Z as a radical, in the gas"], "method": {"program": "The DFT code, in Gaussian basis sets, with all electrons and scalar relativity (X2C).", "structures": "Shapes, conformers and spins were searched with the learned potential OrbMol-v2. The lowest few of each spin were then relaxed in PBE0-D3(BJ), which also gave the harmonic vibrations. That used x2c-TZVPPall on C and H, and the energies' basis on other atoms.", "energies": "Single points on those structures, each with a search for lower electronic states, in x2c-TZVPPall (quadruple zeta from K on) with added diffuse functions, and with no counterpoise correction. Open shells are unrestricted, and so is a singlet where that lowers it. Each species has the spin that is lowest in ωB97M-V, which is the main method. ωB97M(2) is a double hybrid.", "CCSD(T)": "On restricted Hartree–Fock orbitals, in x2c-TZVPPall, plus MP2's change on going to x2c-QZVPPall with added diffuse functions. Hf to Hg instead have cc-pwCVTZ-PP and cc-pwCVQZ-PP, with core potentials. The valence is correlated, with any shells just under it, and the rest is frozen. It isn't extrapolated to a complete basis.", "thermal_terms": "An ideal gas at 1 bar, of rigid rotors with PBE0-D3(BJ)'s unscaled harmonic vibrations. The entropy of modes under about 100 cm⁻¹ is damped by Grimme's formula. Only one conformer counts, so entropies and free energies of floppy molecules are rough. All the methods share these terms, and the spin–orbit shift.", "charges_and_bond_orders": "Intrinsic charges and spin populations come from the DFT code's own form of intrinsic atomic orbitals, and bond orders are Wiberg–Mayer indices in similar orbitals.", "spin_orbit_coupling": "Only degenerate radicals' first-order lowering is counted, from their PBE0 orbitals, or for a free atom from the DFT code's built-in PBE atom."}, "check_against_measurements": "This reaction counts as unchecked, as the check had too few cases like it. On 36 measured main-group bond enthalpies (nearly all to H, halogens or alkyls, and none of them to Ga or In), ωB97M-V is off by a mean of 10 kJ/mol (3.1%), and passes the marks that were set beforehand.", "check_of_the_search": "Of 139 random reactions that were searched again, with 2.5 times the effort and other random starts, 0 of 263 species and 2 of 32 saddles came out over 4 kJ/mol lower. The largest fall in a barrier was 41 kJ/mol (13%). The reaction enthalpies moved by a mean of 0.1 kJ/mol (0.04%). That leaves out 1 whose repeat hadn't ended.", "products_less_reactants": {"enthalpy_at_298_K_kJ_per_mol": {"ωB97M-V": 392.4, "PBE0-D3(BJ)": 365.3, "r²SCAN-D4": 349.0, "ωB97M(2)": 394.2, "CCSD(T)": 390.8}, "agreement": "The 5 values agree on its sign. They span 45 kJ/mol, or 12% of ωB97M-V's.", "its_parts_kJ_per_mol": {"ωB97M-V electronic energy": 406.0, "spin–orbit shift": 0.0, "PBE0-D3(BJ) zero-point energy": -16.2, "heating to 298 K": 2.7}, "PBE0-D3(BJ)_entropy_at_298_K_J_per_mol_K": 201, "ωB97M-V_Gibbs_energy_at_1_bar_kJ_per_mol": {"298 K": 332, "500 K": 291, "700 K": 250}, "D3(BJ)_dispersion's_part_of_PBE0's_value_kJ_per_mol": 22.5}, "the_broken_bond_in_PBE0-D3(BJ)": {"ligand": "NMe2", "distances_Å": {"Si–N": 1.725}, "bond_order": 0.81, "relaxed_force_constant_N_per_m": 393, "ligand's_intrinsic_charge_e": -0.36, "electronic_energy_to_part_the_unrelaxed_fragments_kJ_per_mol": 390, "their_relaxation_afterwards_kJ_per_mol": {"the rest": -11, "the ligand": -1}}, "ceilings_on_the_rate": {"method": "A rough ceiling, as no path was searched: the equilibrium constant, times the rate at which the two products would rejoin if every collision of hard spheres 5 Å across did so, and at most kT/h. A barrier to rejoining, a change of spin or the need to line up makes the real rate lower, perhaps by powers of ten. It's the forward rate alone, in the high-pressure limit, so a small molecule at a reactor's pressure can be far slower, and a surface far faster. The rates aren't checked against measurements, and an error of 10 kJ/mol changes one 8-fold at 300 °C. The methods share their entropies, whose error can be tenfold too, and isn't in the spread.", "200 °C": {"log10_of_the_rate_per_s": {"ωB97M-V": -22.9, "PBE0-D3(BJ)": -19.9, "r²SCAN-D4": -18.1, "ωB97M(2)": -23.1, "CCSD(T)": -22.7}, "spread_across_methods_in_powers_of_ten": 5.0, "in_ωB97M-V": {"set_by": "the products' parting", "ΔH_kJ_per_mol": 391, "log10_of_the_prefactor_of_exp(−ΔH/RT)_per_s": 20.3}}, "300 °C": {"log10_of_the_rate_per_s": {"ωB97M-V": -15.4, "PBE0-D3(BJ)": -12.9, "r²SCAN-D4": -11.4, "ωB97M(2)": -15.5, "CCSD(T)": -15.2}, "spread_across_methods_in_powers_of_ten": 4.1, "in_ωB97M-V": {"set_by": "the products' parting", "ΔH_kJ_per_mol": 390, "log10_of_the_prefactor_of_exp(−ΔH/RT)_per_s": 20.2}}, "400 °C": {"log10_of_the_rate_per_s": {"ωB97M-V": -10.1, "PBE0-D3(BJ)": -8.0, "r²SCAN-D4": -6.7, "ωB97M(2)": -10.2, "CCSD(T)": -9.9}, "spread_across_methods_in_powers_of_ten": 3.5, "in_ωB97M-V": {"set_by": "the products' parting", "ΔH_kJ_per_mol": 390, "log10_of_the_prefactor_of_exp(−ΔH/RT)_per_s": 20.2}}}, "species": [{"species": "Si(SiH3)(NMe2)3", "name": "tris(dimethylamino)(silyl)silane", "formula": "C6H21N3Si2", "spin": "singlet", "starts_relaxed": {"by the learned potential": 32, "by DFT, until clearly higher": 2}, "in_PBE0-D3(BJ)": {"bonds_to_the_centre": [{"ligand": "SiH3", "count": 1, "distances_Å": {"Si–Si": 2.357}, "bond_order": 0.87, "relaxed_force_constant_N_per_m": 157, "ligand's_intrinsic_charge_e": -0.13}, {"ligand": "NMe2", "count": 3, "distances_Å": {"Si–N": 1.725}, "bond_order": 0.81, "relaxed_force_constant_N_per_m": 393, "ligand's_intrinsic_charge_e": -0.36}], "angles_degrees": {"N–Si–N": [106, 111, 113], "N–Si–Si": [108, 111]}, "centre's_charge_e": {"intrinsic": 1.18}, "dipole_moment_D": 1.56, "highest_filled_level_eV": -5.96, "orbital_gap_eV": 5.67, "zero_point_energy_kJ_per_mol": 718.0, "entropy_at_298_K_J_per_mol_K": 556, "strongest_harmonic_infrared_bands_[cm⁻¹,km/mol]": [[878, 202], [1017, 395], [2976, 344], [2983, 243], [3019, 274]], "atoms_Å": "Si 0.000 0.000 0.000; Si -0.940 2.045 -0.700; H -1.391 1.972 -2.120; H 0.092 3.118 -0.627; H -2.112 2.500 0.102; C 2.393 0.219 -1.357; N 1.201 -0.554 -1.107; C 0.922 -1.520 -2.137; H 3.282 -0.424 -1.389; H 2.343 0.757 -2.314; H 2.542 0.956 -0.566; H 1.739 -2.247 -2.222; H 0.009 -2.069 -1.904; H 0.795 -1.052 -3.124; C 0.235 1.068 2.521; N 0.824 0.262 1.484; C 1.988 -0.468 1.916; H 0.949 1.810 2.903; H -0.100 0.460 3.373; H -0.636 1.608 2.145; H 2.371 -1.083 1.102; H 1.761 -1.128 2.765; H 2.786 0.213 2.239; C -2.469 -1.124 -0.671; N -1.275 -1.146 0.130; C -1.087 -2.376 0.857; H -3.360 -1.284 -0.052; H -2.466 -1.899 -1.451; H -2.582 -0.160 -1.172; H -0.204 -2.309 1.494; H -1.950 -2.584 1.502; H -0.957 -3.241 0.191"}}, {"species": "Si(SiH3)(NMe2)2", "name": "bis(dimethylamido)(silyl)silicon", "formula": "C4H15N2Si2", "spin": "doublet", "⟨S²⟩_in_ωB97M-V": 0.753, "starts_relaxed": {"by the learned potential": 32, "by DFT, until clearly higher": 1}, "in_PBE0-D3(BJ)": {"bonds_to_the_centre": [{"ligand": "SiH3", "count": 1, "distances_Å": {"Si–Si": 2.36}, "bond_order": 0.94, "relaxed_force_constant_N_per_m": 134, "ligand's_intrinsic_charge_e": -0.09}, {"ligand": "NMe2", "count": 2, "distances_Å": {"Si–N": 1.727}, "bond_order": 0.96, "relaxed_force_constant_N_per_m": 401, "ligand's_intrinsic_charge_e": -0.28}], "angles_degrees": {"N–Si–N": [107], "N–Si–Si": [109, 114]}, "centre's_charge_e": {"intrinsic": 0.69, "Bader": 1.6}, "centre's_intrinsic_spin_population": 0.68, "dipole_moment_D": 1.9, "highest_filled_level_eV": -4.7, "orbital_gap_eV": 2.99, "zero_point_energy_kJ_per_mol": 499.0, "entropy_at_298_K_J_per_mol_K": 478, "strongest_harmonic_infrared_bands_[cm⁻¹,km/mol]": [[863, 291], [1015, 211], [2160, 114], [2988, 284], [2995, 116]], "atoms_Å": "Si 0.000 0.000 0.000; Si -0.461 0.433 -2.273; H 0.246 -0.438 -3.261; H -0.036 1.838 -2.521; H -1.919 0.340 -2.561; C 0.189 -2.280 1.563; N -0.233 -1.681 0.319; C -1.150 -2.505 -0.425; H 0.735 -3.214 1.379; H 0.847 -1.603 2.106; H -0.668 -2.517 2.208; H -1.459 -2.009 -1.347; H -2.055 -2.735 0.152; H -0.680 -3.457 -0.701; C 2.746 -0.483 0.250; N 1.612 0.381 0.475; C 1.973 1.703 0.922; H 2.415 -1.457 -0.110; H 3.320 -0.637 1.173; H 3.430 -0.059 -0.498; H 1.077 2.310 1.066; H 2.510 1.665 1.879; H 2.620 2.216 0.199"}}, {"species": "NMe2", "name": "dimethylaminyl radical", "formula": "C2H6N", "smiles": "C[N]C", "spin": "doublet", "⟨S²⟩_in_ωB97M-V": 0.754}], "run_times": ["search over shapes, conformers and spins, with the learned potential OrbMol-v2, 3 runs (9 to 32 atoms): 11 to 135 s each on 4 vCPUs (AMD EPYC).", "PBE0-D3(BJ) relaxations and vibrations, in the DFT code (32 atoms): 206 s on 16 vCPUs (AMD EPYC).", "single points in four functionals, with PBE0's charges and bond orders, in the DFT code (32 atoms): 168 s on 16 vCPUs (AMD EPYC).", "PBE0-D3(BJ) relaxations and vibrations, in the DFT code (23 atoms): 187 s on 8 vCPUs (AMD EPYC).", "single points in four functionals, with PBE0's charges and bond orders, in the DFT code (23 atoms): 120 s on 8 vCPUs (AMD EPYC).", "PBE0-D3(BJ) relaxations and vibrations, in the DFT code (9 atoms): 16 s on 4 vCPUs (AMD EPYC).", "single points in four functionals, with PBE0's charges and bond orders, in the DFT code (9 atoms): 31 s on 4 vCPUs (AMD EPYC).", "CCSD(T) in a triple-zeta basis, and MP2 in a quadruple-zeta one, in the DFT code, 2 runs (23 to 32 atoms): 42 to 46 s each on one H200.", "CCSD(T) in a triple-zeta basis, and MP2 in a quadruple-zeta one, in the DFT code (9 atoms): 28 s on 8 vCPUs (AMD EPYC).", "PBE0-D3(BJ) single points of the two unrelaxed fragments, in the DFT code (23 atoms): 9 s on 8 vCPUs (AMD EPYC)."]}